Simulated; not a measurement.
{"formula": "AcSF", "space_group": "P4/nmm", "property": "point defect", "of": {"defect": "interstitial S"}, "method": {"name": "HSE06 supercell at one k-point, with the atoms held where r²SCAN left them after a search in PBEsol, and corrected for its size", "program": "VASP 6.6.1, with our DFT code for the band gap and the permittivities, and pydefect 0.10.1 for the correction", "known_error": "This sort of defect wasn't checked systematically, but donors' levels deeper than 0.1 eV were 0.3 eV from measured ones on average, and anion vacancies' 0.5 eV."}, "notes": ["Charges from +2 to −2 were calculated, in a supercell of 48 atoms whose images lie 11.0 Å apart. There, at one mean-value k-point, away from Γ, VASP relaxed 22 defect structures with PBEsol, and then, with r²SCAN, the best at each charge that the defect held. A relaxation stops, often at its first step in the second functional, once it is predicted to gain under 4 meV more in the first or 8 meV in the second, and that gain is counted. One that runs out of steps may have up to 50 meV left. The size correction (after Kumagai and Oba) uses a static permittivity of 15.4 to 15.9 by axis.", "Only its likeliest places were calculated, so a lower one may have been missed. Only the nearest neighbours are listed, so longer bonds may be left out.", "The remaining notes are on the crystal's structure and ground state.", "The gap in r²SCAN is typically 20 to 30% too narrow, by our tests."], "caution": "Some of these results are doubtful; see the notes after them.", "structure": {"origin_choice": 2, "cell": {"a": 4.218, "c": 7.1}, "sites": [["Ac", "2c", 0.25, 0.25, 0.2299], ["S", "2c", 0.25, 0.25, 0.6566], ["F", "2a", 0.75, 0.25, 0]], "relaxed_in": "r²SCAN", "starting_structure": "a guess, made by putting other elements into another crystal's structure, and relaxing or resizing it with learned potentials"}, "values": {"host_band_gap_eV": 2.92, "stable_charges": [2, 0], "transition_levels": [{"charges": "+2/0", "above_valence_band_eV": 0.87, "below_conduction_band_eV": 2.05}]}, "ground_state": {"method": "r²SCAN", "program": "our DFT code", "energy_above_hull_meV_per_atom": 0, "magnetic_order": "none"}, "notes_on_the_results": {"notes": ["VASP then ran HSE06 on four of the defect's structures and on the perfect cell, with the atoms held. Those are the states that were stable in r²SCAN or might become so, and the hybrid hasn't tested any other charge. The valence-band top is the perfect cell's highest level, moved by r²SCAN's step from its k-point to the true top, and the gap of 2.9 eV is HSE06's by our DFT code. These values leave out spin–orbit coupling, which narrows the ground state's gap by 0.07 eV.", "As the Fermi level rises through the gap, the defect's charge goes from +2 to 0. (+2/0) lies 0.87 eV above the valence-band top and 2.05 eV below the conduction-band bottom. It takes more than one electron at once (negative U), and there the charge +1 lies 0.10 eV higher. No negative state was found to be stable in the gap (though the crossing (0/−2) lies only 0.15 eV inside the conduction band).", "Counting from the valence-band top, the study from r²SCAN's energies, in the same gap, has (+2/0) at 0.92 eV.", "At a charge of 0, it has 1 S at 2.04 Å, and one S atom has moved 0.9 Å away from it. At a charge of +2, it has 2 S at 2.04 to 2.14 Å.", "HSE06 often makes so wide a gap too narrow, by a few tenths of an eV or, in the widest, by over 2 eV, so levels may lie further from one edge or both than is given, and one just inside the true gap may be missed."]}, "run_times": {"this_property": ["Our DFT code, r²SCAN single point (6 atoms, 64 k-points): 4 s on 4 vCPUs (Intel Xeon).", "Our DFT code, HSE06 single point with band energies (6 atoms, 64 k-points, bands at 1 k-point): 24 s on 16 vCPUs (AMD EPYC).", "Our DFT code, r²SCAN single point with band energies (6 atoms, 144 k-points, bands at 4 k-points): 7 s on 4 vCPUs (Intel Xeon).", "Our DFT code, r²SCAN DFPT Γ-point phonons, permittivity and Born charges with their ground state (6 atoms, 128 k-points, 128-point k-mesh for the field's response in a reduced basis, 864-point k-mesh for the sum of the electric susceptibility): 65 s on 16 vCPUs (Intel Xeon).", "pydefect, finite-size charge corrections, 21 runs: 1 to 3 s each on 4 vCPUs, summing to 47 s.", "Its runs, timed or not, include those on the perfect crystal, and the semilocal search for the defect's structures."]}}